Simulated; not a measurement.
{"formula": "Sr3P14", "space_group": "P2_1/c", "property": "point defect", "of": {"defect": "S on P's site", "site": ["P", "4e", 0.4266, 0.5516, 0.8186]}, "method": {"name": "r²SCAN supercell at one k-point, searched from several starting structures in PBEsol, corrected for its size, and set against HSE06's band edges", "program": "VASP 6.6.1, with our DFT code for the band edges and the permittivity, and pydefect 0.10.1 for the correction", "known_error": "Twenty donors' levels were 0.15 eV from measured ones on average, but the seven deeper than 0.1 eV were 0.4 off and the worst 1.4; formation energies were 0.5 eV off for Schottky and Frenkel pairs, nearly all in halides, and a like calculation of neutral oxygen vacancies was 0.8 eV off."}, "notes": ["The remaining notes are on the crystal's structure and ground state.", "The gap in r²SCAN is typically 20 to 30% too narrow, by our tests."], "caution": "Some of these results are doubtful; see the notes after them.", "structure": {"cell": {"a": 6.386, "b": 12.804, "c": 11.782, "beta": 122.72}, "sites": [["Sr", "2a", 0, 0, 0], ["Sr", "4e", 0.1954, 0.1578, 0.3872], ["P", "4e", 0.0273, 0.1472, 0.6461], ["P", "4e", 0.2454, 0.2273, 0.1376], ["P", "4e", 0.2526, 0.0021, 0.684], ["P", "4e", 0.2792, 0.0822, 0.859], ["P", "4e", 0.3796, 0.7079, 0.7287], ["P", "4e", 0.3888, 0.6758, 0.5485], ["P", "4e", 0.4266, 0.5516, 0.8186]], "relaxed_in": "r²SCAN", "starting_structure": "a calculated one from the Materials Project"}, "values": {"host_band_gap_eV": 2.54, "stable_charges": [1, 0, -1], "further_charges_may_be_stable": true, "transition_levels": [{"charges": "+1/0", "above_valence_band_eV": 1.51, "below_conduction_band_eV": 1.03}, {"charges": "0/-1", "above_valence_band_eV": 1.73, "below_conduction_band_eV": 0.81}], "formation_energy_with_fermi_level_at_valence_band_top_eV": {"+1": 0.61, "0": 2.12, "-1": 3.85}, "formation_energy_with_fermi_level_in_mid_gap_eV": 1.88, "growth_for_these_energies": {"favours_the_defect": "most", "chemical_potentials_from_elements_at_0_K_eV": {"S": -1.99, "P": -0.07}, "in_equilibrium_with": ["solid SrP₇ (structure by analogy)", "solid SrP₃ from the Materials Project", "solid SrS from the Materials Project"]}, "unpaired_electrons": {"+1": 0, "0": 1, "-1": 0}, "capture_of_a_carrier": {"charge_before": 0, "captures": "hole", "zero_phonon_line_eV": 1.51, "relaxation_energy_eV": 0.7, "mean_phonon_energy_meV": 16, "huang_rhys_factor": 43.6, "classical_barrier_to_nonradiative_capture_eV": 0.24, "emission_peak_if_radiative_eV": 0.81, "emission_width_at_300_K_eV": 0.46}}, "ground_state": {"method": "r²SCAN", "program": "our DFT code", "energy_above_hull_meV_per_atom": 3, "magnetic_order": "none"}, "notes_on_the_results": {"notes": ["Charges from +1 to −3 were calculated, in a supercell of 68 atoms whose images lie 11.8 Å apart. There, at one mean-value k-point, away from Γ, VASP relaxed 22 defect structures with PBEsol, and then, with r²SCAN, the best at each charge that the defect held. A relaxation stops, often at its first step in the second functional, once it is predicted to gain under 4 meV more in the first or 8 meV in the second, and that gain is counted. One that runs out of steps may have up to 50 meV left. The size correction (after Kumagai and Oba) uses a static permittivity of 12.0 to 15.0 by axis. Of three sites it is on the one that is lowest at a charge of +1, by 0.67 and 0.86 eV in PBEsol. Its other charges were started only there, and on another site its levels may differ. Of the seven sites that P has, only three were calculated.", "Aligned by the mean electrostatic potential, HSE06's valence-band top lies 0.29 eV below r²SCAN's, and its conduction-band bottom 0.16 eV above r²SCAN's, whose gap is 2.10 eV with the supercell's settings. Unless it is said below, a deep level stays put while those edges move, so its depth changes by that edge's shift.", "At a charge of +1, it has 2 P at 2.11 to 2.19 Å, where P had 2 P at 2.16 to 2.21 Å. At a charge of 0, with one unpaired electron and 51% of the atoms' spin on one P, it has 1 P at 2.07 Å, where P had 2 P at 2.16 to 2.21 Å (of which 1 P is now 3.15 Å away), and lies 0.3 Å off the site. At a charge of −1, it has 1 P at 2.08 Å, where P had 2 P at 2.16 to 2.21 Å (of which 1 P is now 3.44 Å away), and lies 0.5 Å off the site, and one P atom has moved 0.8 Å away from the defect's site. At a charge of −3, it has 3 Sr at 2.68 to 2.83 Å and 3 P at 2.90 to 3.20 Å, where P had 2 P at 2.16 to 2.21 Å (of which 2 P are now 3.53 to 3.86 Å away), and lies 1.5 Å off the site, and 2 Sr atoms have moved 1.0 to 1.1 Å towards the defect's site.", "These energies put the crystal 3 meV per atom above its competing phases of other formulas, which is within the functional's error, so it is taken as level with them, which narrows the chemical potentials' range or fixes them.", "At a charge of 0 the defect can capture a hole from the valence-band top, which frees 1.51 eV. The atoms then move, by 7.2 amu^½ Å in mass-weighted distance, and give 0.70 eV to phonons, so the emission peaks at 0.81 eV. Of that relaxation, 0.10 eV is the correction for the cell's size, mostly for the ions' polarisation beyond it. The motion and its forces are only those within the cell. By the forces that set off that motion, the phonons' mean energy is 16 meV, and so the Huang–Rhys factor is 44. That makes the band 0.25 eV wide at half its height in the cold, and 0.46 eV at 300 K. The two states' parabolas cross 0.24 eV up, which is the classical barrier to capture without light. Any error in HSE06's gap passes into these energies. Stiff modes rule the phonons' mean energy, so the Huang–Rhys factor is a lower bound. In our tests in GaN, this method's emission peaks were 0.15 to 0.9 eV too low.", "At a charge of −3, but for the move of the conduction-band bottom to HSE06's, electrons are bound hardly more deeply than in the perfect crystal, if at all, and may lie on the host. So that charge isn't counted. Whether a charge more negative than −1 is stable isn't known, since that turns on an energy that this method can't give.", "These numbers aren't settled, and are only for information. With the Fermi level at the valence-band top, the formation energy came out at 6.33 eV at a charge of −2 and 8.38 eV at −3. Counted from the valence-band top, the runs put the level (−1/−3) at 2.26 eV.", "The charge 0 is stable by only 0.11 eV, which is within this method's error, so it may not be stable at all. Only the nearest neighbours are listed, so longer bonds may be left out. HSE06 often makes so wide a gap too narrow, by a few tenths of an eV or, in the widest, by over 2 eV, so levels may lie further from one edge or both than is given, and one just inside the true gap may be missed. The edges' error also passes into the formation energies of charged states, and of those with a shallow or localised carrier."]}, "run_times": {"this_property": ["Our DFT code, r²SCAN single point (34 atoms, 12 k-points): 18 s on 4 vCPUs (AMD EPYC).", "Our DFT code, HSE06 single point with band energies (34 atoms, 12 k-points, bands at 6 k-points): 5.8 min on 32 vCPUs (AMD EPYC).", "Our DFT code, r²SCAN single point with band energies (34 atoms, 45 k-points, bands at 4 k-points): 15 s on 16 vCPUs (AMD EPYC).", "Our DFT code, r²SCAN DFPT Γ-point phonons, permittivity and Born charges with their ground state (34 atoms, 24 k-points, further k-points of its own for the field's response): 5.3 min on 16 vCPUs (Intel Xeon).", "pydefect, finite-size charge corrections, 25 runs: 1 to 3 s each on 4 vCPUs (AMD EPYC), summing to 52 s.", "Its runs, timed or not, include those on the perfect crystal, and any on an element, but not those behind its hull of competing phases."]}}